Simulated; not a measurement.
{"formula": "KOs2O8", "space_group": "P-1", "property": "relaxed structure and formation energy", "method": {"name": "r²SCAN+rVV10", "program": "dft", "known_error": "On layered crystals in our tests, it missed measured formation enthalpies by 0.08 eV per atom and volumes by 1.9% on average. Its competing phases and elements may have used any of our builds. Put on one zero, their energies agreed within 0.13 meV per atom in nine of ten, but about one magnetic run in fifty ended in another state."}, "notes": ["DFT took every step of the relaxation. No distortion of lower symmetry was looked for, except any that an order of spins or orbitals brings, so the crystal may be unstable against one.", "The values with spin–orbit coupling rest on a further run, with no atom moved and the spins started along c. All the others leave it out.", "The hull is built from a list of measured and predicted phases of these elements, in the same method. Most of those were relaxed by a learned potential and then loosely by DFT, which in a few left the potential's cell as it was.", "In our tests the cohesive energies of 22 transition metals missed by 0.4 eV per atom on average, and a compound carries its elements' errors in proportion.", "The states at the Fermi level are averaged over about 0.1 eV.", "A label such as O1 counts that element's sites, in the structure's order.", "The formation energy is relative to bcc K, hcp Os and O₂ molecules.", "Without a U, r²SCAN+rVV10 can turn an insulating oxide or halide with moments into a metal.", "r²SCAN+rVV10 can give a metal moments that are too large, or that the real one lacks, and can choose the wrong order."], "caution": "Some of these results are doubtful; see the notes after them.", "values": {"formation_energy_eV_per_atom": -1.22, "energy_above_hull_meV_per_atom": 13, "cohesive_energy_eV_per_atom": 4.94, "band_gap_eV": 0.0, "states_at_fermi_level_per_eV_per_atom": 0.35, "unenhanced_sommerfeld_coefficient_mJ_per_K2_per_mol_of_atoms": 0.81, "density_g_per_cm3": 5.31, "volume_Å3_per_atom": 15.57, "magnetic_order": "ferromagnetic", "kind_of_order_is_decided_in_this_method": false, "net_moment_μB_per_formula_unit": 1.0, "formation_energy_with_spin_orbit_eV_per_atom": -1.219, "band_gap_with_spin_orbit_eV": 0.0, "states_at_fermi_level_with_spin_orbit_per_eV_per_atom": 0.36, "dimensions_of_bonding": 3, "is_polar": false, "nearest_neighbours_Å": {"Os–O": 1.71, "K–O": 2.75}, "neighbours": {"K": "10 O (8 at 2.75 to 2.94 and 2 at 3.38 Å) [2 more O at 3.54 Å]", "Os": "4 O (1 at 1.71 and 3 at 1.72 Å) [OsO₄ tetrahedron, angles 106 to 115°]", "O1": "1 Os at 1.72 Å and 1 K at 2.94 Å", "O2": "1 Os at 1.72 Å and 1 K at 2.75 Å", "O3": "1 Os at 1.71 Å and 1 K at 2.84 Å", "O4": "1 Os at 1.72 Å and 2 K at 2.87 and 3.38 Å"}, "shortest_distances_of_other_pairs_Å": {"Os–Os": 3.93, "K–Os": 3.99}, "lowest_mixture_of_other_formulas": [{"formula": "KOsO4", "space_group": "I4_1/a", "share_of_atoms": 0.545, "formation_energy_eV_per_atom": -1.41, "structure_is_by_analogy": true}, {"formula": "OsO4", "space_group": "C2/c", "share_of_atoms": 0.455, "formation_energy_eV_per_atom": -1.022, "structure_is_from": "the Materials Project"}], "energy_above_that_mixture_meV_per_atom": 13}, "structure": {"cell": {"a": 4.884, "b": 5.61, "c": 7.073, "alpha": 111.22, "beta": 106.8, "gamma": 91.1}, "sites": [["K", "1a", 0, 0, 0], ["Os", "2i", 0.4203, 0.3326, 0.6894], ["O", "2i", 0.2135, 0.6762, 0.243], ["O", "2i", 0.2709, 0.2921, 0.4257], ["O", "2i", 0.2733, 0.0718, 0.7169], ["O", "2i", 0.3615, 0.6278, 0.8512]], "relaxed_in": "r²SCAN+rVV10", "before_relaxation": {"source": "a guess, made by putting other elements into another crystal's structure, and relaxing or resizing it with learned potentials", "space_group": "P1", "cell": {"a": 5.353, "b": 6.669, "c": 6.677, "alpha": 60.18, "beta": 89.75, "gamma": 89.87}, "sites": [["K", "1a", 0, 0, 0], ["Os", "1a", 0.3988, 0.3318, 0.3355], ["Os", "1a", 0.5967, 0.6711, 0.6594], ["O", "1a", 0.2776, 0.6717, 0.6605], ["O", "1a", 0.2852, 0.6081, 0.1902], ["O", "1a", 0.2983, 0.1794, 0.207], ["O", "1a", 0.2976, 0.1966, 0.6161], ["O", "1a", 0.7005, 0.8125, 0.3794], ["O", "1a", 0.7012, 0.3917, 0.7956], ["O", "1a", 0.7034, 0.809, 0.8004], ["O", "1a", 0.7177, 0.3423, 0.33]]}}, "notes_on_the_results": {"notes": ["The crystal's relaxation began in space group P1 with 11 atoms in the primitive cell, and ended within 0.03 Å of the higher symmetry of space group P-1.", "The crystal's strongest bonds, judged by their lengths, formed layers before its relaxation, and now form a three-dimensional network. A bond that joins them, K–O, has shortened from 4.17 to 2.94 Å.", "Another structure of this formula, one built by analogy with a form of LiOs₂O₈, in space group P-3, lies 12 meV per atom above the crystal.", "The magnetic order is undecided, since the lowest states are too close to rank with confidence.", "Its Fermi level lies about 0.4 eV above a gap of about 3.0 eV, with 1 electron between them for every 11 atoms."]}, "run_times": {"relaxation_and_ground_state": ["The learned potential PET-MAD, first guess at the structure, which DFT may not use (11 atoms): 9 s on 4 vCPUs (Intel Xeon).", "r²SCAN+rVV10 single point, 58 runs: from 4 s (11 atoms, 120 k-points, light settings) to 56 s (22 atoms, 294 k-points, spin-polarised) on 16 vCPUs, summing to 13 min.", "r²SCAN+rVV10 relaxation, 11 runs: from 14 s (11 atoms, 96 k-points, spin-polarised, 2 steps) to 2.6 min (22 atoms, 120 k-points, spin-polarised, 10 steps) on 16 vCPUs, summing to 12 min.", "r²SCAN+rVV10 single point with band energies, 3 runs (11 atoms, 588 k-points, spin-polarised): from 51 s (bands at 67 k-points) to 89 s (bands at 679 k-points) on 16 vCPUs (Intel Xeon), summing to 3.3 min.", "r²SCAN+rVV10 single point with density of states (11 atoms, 120 k-points, 960-point k-mesh for the density of states, spin-polarised): 30 s on 16 vCPUs (Intel Xeon).", "r²SCAN+rVV10+SOC single point with density of states (11 atoms, 120 k-points, 960-point k-mesh for the density of states): 1.7 min on 16 vCPUs (Intel Xeon).", "Together these used 8.0 vCPU-hours."]}}